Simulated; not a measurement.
{"formula": "Fe6Si2B", "space_group": "P-62m", "property": "shifts of the vibrations at Γ with pressure", "method": {"name": "harmonic modes at Γ, from force constants by displacements in r²SCAN, in cells with 2% less and more volume, with the shape and atoms relaxed, in the same magnetic order", "program": "The DFT code, with our own scripts for the modes and their slopes", "known_error": "In our only test on a metal, Sb, the slope was nearly twice the measured one, while in 14 insulators without moments, half of 62 measured slopes, all under 10 cm⁻¹ per GPa, were met within 0.4."}, "notes": ["A Grüneisen parameter is −d ln ν/d ln V, and a slope is that times the frequency over the bulk modulus, both at zero pressure and 0 K.", "In our tests, two codes' Grüneisen parameters differed by up to 0.15 for lines above 170 cm⁻¹, and mostly by up to 0.4 for those from 90 to 150, and none under 90 was compared. For a line near 90 cm⁻¹ that pressure softens fast, they were −5.9 and −4.4.", "In our tests on 20 non-magnetic metals in r²SCAN, 1.5 times the k-points along each axis changed the highest line's Grüneisen parameter by 3% or less in 18, and by 10 and 14% in the other two.", "The k-points can move a metal's low modes far: in our tests a denser mesh raised one by half in one metal, and made a large imaginary one real in another.", "The remaining notes are on the crystal's structure and ground state.", "r²SCAN can give a metal moments that are too large, or that the real one lacks, and can choose the wrong order."], "caution": "Some of these results are doubtful; see the notes after them.", "structure": {"cell": {"a": 6.155, "c": 2.933}, "sites": [["Fe", "3f", 0.2423, 0, 0], ["Fe", "3g", 0.6153, 0, 0.5], ["Si", "2c", "1/3", "2/3", 0], ["B", "1b", 0, 0, 0.5]], "relaxed_in": "r²SCAN", "starting_structure": "a calculated one, made by putting other elements into a structure from the Materials Project or the Crystallography Open Database and relaxing it with the learned potential PET-OMat"}, "values": {"highest_mode_slope_cm-1_per_GPa": 4.5, "highest_mode_gruneisen_parameter": 1.52, "least_gruneisen_parameter_of_modes_from_50_cm-1": 1.2, "modes": [{"frequency_cm-1": 127, "symmetry": "E′", "allowed_in": "Raman and infrared", "gruneisen_parameter": 1.2, "slope_cm-1_per_GPa": 0.7, "kinetic_energy_and_motion": "Fe 87%"}, {"frequency_cm-1": 148, "symmetry": "A2′", "allowed_in": "neither Raman nor infrared", "gruneisen_parameter": 2.5, "slope_cm-1_per_GPa": 1.8, "kinetic_energy_and_motion": "Fe 100%"}, {"frequency_cm-1": 198, "symmetry": "E′", "allowed_in": "Raman and infrared", "gruneisen_parameter": 2.13, "slope_cm-1_per_GPa": 2.0, "kinetic_energy_and_motion": "Fe 86%"}, {"frequency_cm-1": 201, "symmetry": "A2″", "allowed_in": "infrared", "gruneisen_parameter": 1.43, "slope_cm-1_per_GPa": 1.4, "kinetic_energy_and_motion": "Fe 73%, Si 24%"}, {"frequency_cm-1": 206, "symmetry": "A1′", "allowed_in": "Raman", "gruneisen_parameter": 2.58, "slope_cm-1_per_GPa": 2.5, "kinetic_energy_and_motion": "Fe 100%"}, {"frequency_cm-1": 211, "symmetry": "E″", "allowed_in": "Raman", "gruneisen_parameter": 1.95, "slope_cm-1_per_GPa": 2.0, "kinetic_energy_and_motion": "Fe 100%"}, {"frequency_cm-1": 231, "symmetry": "E″", "allowed_in": "Raman", "gruneisen_parameter": 1.78, "slope_cm-1_per_GPa": 2.0, "kinetic_energy_and_motion": "Fe 100%"}, {"frequency_cm-1": 268, "symmetry": "A2′", "allowed_in": "neither Raman nor infrared", "gruneisen_parameter": 1.99, "slope_cm-1_per_GPa": 2.6, "kinetic_energy_and_motion": "Fe 100%"}, {"frequency_cm-1": 280, "symmetry": "E′", "allowed_in": "Raman and infrared", "gruneisen_parameter": 1.79, "slope_cm-1_per_GPa": 2.4, "kinetic_energy_and_motion": "Fe 91%"}, {"frequency_cm-1": 299, "symmetry": "A1″", "allowed_in": "neither Raman nor infrared", "gruneisen_parameter": 1.41, "slope_cm-1_per_GPa": 2.0, "kinetic_energy_and_motion": "Si 100%"}, {"frequency_cm-1": 310, "symmetry": "A1′", "allowed_in": "Raman", "gruneisen_parameter": 1.47, "slope_cm-1_per_GPa": 2.2, "kinetic_energy_and_motion": "Fe 100%"}, {"frequency_cm-1": 342, "symmetry": "A2″", "allowed_in": "infrared", "gruneisen_parameter": 1.69, "slope_cm-1_per_GPa": 2.8, "kinetic_energy_and_motion": "Si 62%, Fe 38%"}, {"frequency_cm-1": 395, "symmetry": "E′", "allowed_in": "Raman and infrared", "gruneisen_parameter": 1.83, "slope_cm-1_per_GPa": 3.5, "kinetic_energy_and_motion": "Si 76%, Fe 19%"}, {"frequency_cm-1": 411, "symmetry": "E′", "allowed_in": "Raman and infrared", "gruneisen_parameter": 1.61, "slope_cm-1_per_GPa": 3.2, "kinetic_energy_and_motion": "Si 82%, Fe 18%"}, {"frequency_cm-1": 466, "symmetry": "E′", "allowed_in": "Raman and infrared", "gruneisen_parameter": 1.91, "slope_cm-1_per_GPa": 4.3, "kinetic_energy_and_motion": "B 81%, Fe 16%; stretches Fe–B"}, {"frequency_cm-1": 613, "symmetry": "A2″", "allowed_in": "infrared", "gruneisen_parameter": 1.52, "slope_cm-1_per_GPa": 4.5, "kinetic_energy_and_motion": "B 94%; stretches Fe–B"}], "bulk_modulus_GPa": 208, "percent_change_of_axes_for_1_percent_of_volume": {"a": 0.28, "c": 0.45}}, "ground_state": {"method": "r²SCAN", "program": "dft", "energy_above_hull_meV_per_atom": 0, "magnetic_order": "ferromagnetic"}, "notes_on_the_results": {"notes": ["If it's really a metal, free electrons largely hide the infrared lines.", "A separate calculation of its harmonic spectrum, by frozen waves, found no imaginary mode at its own wavevectors."]}, "run_times": {"this_property": ["r²SCAN relaxation in a fixed cell, 7 runs (9 atoms, 1,088 k-points, spin-polarised): from 16 s (1 step) to 28 s (4 steps) on 16 vCPUs (AMD EPYC), summing to 2.3 min.", "r²SCAN finite-difference Γ-point phonons with their ground state, 3 runs (9 atoms, 1,088 k-points, spin-polarised): 12 to 13 min each on 16 vCPUs (Intel Xeon), summing to 37 min.", "Together these used 10 vCPU-hours."]}}